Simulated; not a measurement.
{"formula": "Li3Ni2PtO6", "space_group": "C2/m", "property": "orbital make-up of the electronic states", "method": {"name": "r²SCAN+U (U = 2.4 eV on Ni), with Löwdin's projections of the states", "program": "our DFT code", "known_error": "In our tests on eleven compounds of Cr to Ni, VASP's U, which acts on other orbitals than our DFT code's, gave the d states 1 to 9 points more of the valence edge, in one made the lowest empty state another band's, and moved the d states' centre up by up to 0.4 eV and the anion's p down by up to 0.6 in the five where those were compared, while another choice of orbitals often changes a share by 10 to 60% of itself."}, "notes": ["Our DFT code projects the states on free atoms' orbitals, made orthogonal by Löwdin's method, and our own script averages over energy, so counts and shares are approximate.", "A shell's centre is the mean energy of the middle 80% of its filled states, over all its element's atoms, and its marks are the means around their 10% and 90% points. Its count includes its share of the bonds, so a formally empty shell has one too.", "What a shell has below the lowest energy that is counted, as in the 2s bands of N, O and F, is left out, so its count can be short.", "Energies are from the Fermi level, and states are counted down to −12 eV. A shell may have gaps between its marks, so its centre is a mean and needn't be a level. Weight in a distant band can pull a mark far out, and the centre too.", "The U lowers the filled states of the shell that it acts on and raises the empty ones, so these figures depend on its size.", "Densities of states are of both spins, and are converged to about 5%, except beside narrow peaks and in dips. Those at the Fermi level are averaged over about 0.1 eV, so beside a steep edge they take in its tail.", "The rest of the states lies in shells that aren't named, such as most elements' outer s, or in no orbital, as between the atoms. Most metals' empty p shells aren't projected on, so their neighbours' counts and shares take in part of that weight.", "These states are calculated without spin–orbit coupling, which would split Pt 5d.", "The remaining notes are on the crystal's structure and ground state.", "r²SCAN+U can choose the wrong magnetic order, or give one to a crystal that really has none."], "caution": "The crystal's structure or ground state is in some doubt; see the notes after the results.", "structure": {"cell": {"a": 5.151, "b": 8.906, "c": 5.046, "beta": 110.12}, "sites": [["Li", "2a", 0, 0, 0], ["Li", "4g", 0, 0.3301, 0], ["Ni", "4h", 0, 0.167, 0.5], ["Pt", "2d", 0, 0.5, 0.5], ["O", "4i", 0.2509, 0, 0.729], ["O", "8j", 0.2404, 0.3367, 0.7328]], "relaxed_in": "r²SCAN+U (U = 2.4 eV on Ni)", "starting_structure": "a calculated one from the Alexandria database"}, "values": {"filled_shells": {"Ni 3d": {"electrons_per_atom": 8.2, "centre_eV": -2.96, "lower_mark_eV": -5.6, "upper_mark_eV": -1.2}, "Pt 5d": {"electrons_per_atom": 7.5, "centre_eV": -4.23, "lower_mark_eV": -6.7, "upper_mark_eV": -0.7}, "O 2p": {"electrons_per_atom": 5.1, "centre_eV": -3.44, "lower_mark_eV": -6.3, "upper_mark_eV": -0.8}}, "states_at_the_fermi_level_per_eV_per_atom": 0.48, "mean_states_per_eV_per_atom_in_ranges_from_the_fermi_level": {"−1.5 to 0 eV": 0.62, "−0.3 to 0 eV": 0.39, "0 to 0.3 eV": 0.27, "0 to 1.5 eV": 0.055}, "shares_at_the_fermi_level_percent": {"O 2p": 62, "Pt 5d": 20, "Ni 3d": 15, "the rest": 3}, "states_at_the_fermi_level_per_eV_per_atom_of_its_element": {"Ni 3d": 0.43, "Pt 5d": 1.14, "O 2p": 0.6}}, "ground_state": {"method": "r²SCAN+U", "program": "our DFT code", "energy_above_hull_meV_per_atom": 4, "magnetic_order": "ferromagnetic"}, "notes_on_the_results": {"notes": ["Within 1.5 eV of the Fermi level the density of states, per eV and atom and averaged over about 0.1 eV, is highest (0.91) at −1.40 eV. Within 1.5 eV of the Fermi level it is lowest (0.000) at the upper end of that range.", "The remaining notes are on the crystal's structure and ground state.", "The electrons with a U may settle in several states, and this is the lowest that a search found in this cell.", "The ground state's Fermi level lies about 0.3 eV below a gap of about 2.4 eV, with 1 hole between them for every 12 atoms.", "The crystal comes out as a metal with its U, which suits insulators: a U favours moments, and an order of charges or orbitals that would open a gap can be missed."]}, "run_times": {"this_property": ["Our DFT code, r²SCAN+U single point with density of states (12 atoms, 8×8×8 k-mesh, 3,584-point k-mesh for the density of states, spin-polarised): 2.2 min on 16 vCPUs (Intel Xeon)."]}}